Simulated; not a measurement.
{"formula": "Ba6SbI3Br2", "space_group": "C2/m", "property": "Mössbauer parameters", "of": {"nucleus": "121Sb"}, "method": {"name": "r²SCAN+rVV10", "program": "dft", "known_error": "In our tests its isomer shifts missed 16 measured ones by 0.5 mm/s on average, and its quadrupole couplings missed 83 measured ones of various elements, three of them Sb's, by 10% in the median."}, "notes": ["The parameters are for atoms at rest. Velocities are for the γ ray of 37.13 keV. The coupling is eQVzz, for the ground level's tabulated quadrupole moment Q of −543 mb (Stone, IAEA, INDC(NDS)-0833, 2021).", "The isomer shift is against InSb, from the density at the nucleus by a straight line that is fitted to the measured shifts of 16 sites. In our tests that line put InSb itself at +0.47 mm/s, and not at zero. How well it ranks similar crystals hasn't been tested.", "Spin–orbit coupling is left out, which can move the gradients at and beside Sb and I. In our tests it moved some heavy elements' by next to nothing, and Bi's in Bi₂Se₃ by over half."], "caution": "Some of these results are doubtful; see the notes after them.", "values": {"sites": {"Sb": {"isomer_shift_mm_per_s": 1.05, "quadrupole_coupling_mm_per_s": 0.14, "Vzz_1e21_V_per_m2": -0.31, "asymmetry": 0.28, "Vzz_axis": "at 51° to its shortest bond (to Ba)"}}}, "structure": {"cell": {"a": 8.25, "b": 14.377, "c": 8.567, "beta": 109.03}, "sites": [["Ba", "4i", 0.2572, 0, 0.7692], ["Ba", "8j", 0.2444, 0.1668, 0.2312], ["Sb", "2a", 0, 0, 0], ["I", "2d", 0, 0.5, 0.5], ["I", "4h", 0, 0.165, 0.5], ["Br", "4g", 0, 0.3329, 0]], "relaxed_in": "r²SCAN+rVV10", "starting_structure": "a calculated one from the Alexandria database"}, "ground_state": {"method": "r²SCAN+rVV10", "program": "dft", "energy_above_hull_meV_per_atom": 36, "magnetic_order": "none"}, "notes_on_the_results": {"notes": ["At Sb, a coarser mesh of k-points changes the quadrupole coupling by 0.01 mm/s.", "By Löwdin's projections, Sb's valence shell holds 1.48 s and 3.91 p electrons, of which the p orbital along the axis of Vzz holds 1.31 electrons, and the two across it 1.30 each on average. These counts move charge from anions to cations, so they compare only between sites with like neighbours, and to about 0.03 electron. In our tests an imbalance of under 0.2 electron followed the gradient poorly. In a few test crystals an s electron was worth about −19 mm/s of shift, and a p electron +1."]}, "run_times": {"this_property": ["r²SCAN+rVV10 single point with electric field gradients, 2 runs (12 atoms): 27 s (192 k-points) and 49 s (448 k-points) on 16 vCPUs (Intel Xeon).", "r²SCAN+rVV10 single point (12 atoms, 192 k-points): 79 s on 16 vCPUs (Intel Xeon).", "Together these used 41 vCPU-minutes."]}}